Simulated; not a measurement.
{"formula": "Fe7Co", "space_group": "Pmmm", "property": "magnetic moments under pressure", "method": {"name": "r²SCAN, from cells of slightly less and more volume with the shape and atoms relaxed, at 0 K", "program": "dft", "known_error": "In our tests of r²SCAN on three strongly magnetic metals, the net moment's fall with pressure was within 12% of the measured one in two of them, but three times too small in YFe₂, and in 29 crystals whose d ln m/d ln V was 1 or more, another meta-GGA found no magnetic order in half, and typically differed by a factor of two in the rest."}, "notes": ["The remaining notes are on the crystal's structure and ground state.", "r²SCAN puts the magnetic metals Cr, Fe and Co too low in energy beside many of their compounds, so one that has been made can seem unstable, most of all where that element is among its competing phases.", "r²SCAN can give a metal moments that are too large, or that the real one lacks, and can choose the wrong order."], "values": {"log_moment_slope_with_log_volume": 0.57, "hydrostatic_bulk_modulus_GPa": 177}, "structure": {"cell": {"a": 2.843, "b": 4.039, "c": 8.081}, "sites": [["Fe", "1a", 0, 0, 0], ["Fe", "1c", 0, 0, 0.5], ["Fe", "1f", 0.5, 0.5, 0], ["Fe", "2r", 0, 0.5, 0.2542], ["Fe", "2s", 0.5, 0, 0.2482], ["Co", "1h", 0.5, 0.5, 0.5]], "relaxed_in": "r²SCAN", "starting_structure": "a calculated one from the Alexandria database"}, "ground_state": {"method": "r²SCAN", "program": "dft", "energy_above_hull_meV_per_atom": 3, "magnetic_order": "ferromagnetic"}, "notes_on_the_results": {"notes": ["With 2% less and more volume (steps of 0.02 in ln V), and the shape and atoms relaxed, in the same magnetic order, the pressure changes by +3.76 and −3.33 GPa, which is a bulk modulus of 177 GPa. Each 1% of volume changes a by 0.27%, b by 0.35% and c by 0.38%.", "The integral of the spin density's size, which is 2.86 μB per atom, changes by −1.12% when squeezed and by +1.18% when stretched, so d ln m/d ln V is 0.57. The net moment changes by −0.188 and +0.211 μB per formula unit."]}, "run_times": {"this_property": ["r²SCAN relaxation in a fixed cell, 8 runs (8 atoms, 936 k-points, spin-polarised): from 19 s (1 step) to 34 s (4 steps) on 16 vCPUs (AMD EPYC), summing to 3.6 min."]}}